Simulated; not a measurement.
{"formula": "AuZn6Ga", "space_group": "P-1", "property": "plasma frequency and Fermi velocity", "method": {"name": "r²SCAN", "program": "The DFT code and BoltzTraP2 26.3.1", "known_error": "In our tests on 28 metals, its plasma frequencies missed the measured ones by 13% in the median and were mostly too high, most of all in the magnets Fe and FeSn, at 1.7 and 2.6 times the measured."}, "notes": ["BoltzTraP2 interpolated the bands from 6671 irreducible k-points. The sums over the Fermi surface are at 300 K, without spin–orbit coupling. The plasma frequency is Drude's, unscreened. All electrons are taken to have one mean free path λ, which isn't calculated. Correlations that make electrons heavier are left out."], "structure": {"cell": {"a": 4.504, "b": 5.588, "c": 6.01, "alpha": 110.93, "beta": 105.12, "gamma": 104.08}, "sites": [["Au", "1a", 0, 0, 0], ["Zn", "2i", 0.1377, 0.6708, 0.2493], ["Zn", "2i", 0.2605, 0.2919, 0.5037], ["Zn", "2i", 0.373, 0.8792, 0.7415], ["Ga", "1e", 0.5, 0.5, 0]], "relaxed_in": "r²SCAN", "starting_structure": "a calculated one from the Alexandria database"}, "values": {"plasma_frequency_eV": 7.6, "rms_fermi_velocity_1e5_m_per_s": 12.0, "resistivity_times_mean_free_path_1e-16_ohm_m2": 10.7, "lowest_plasma_frequency_eV": 7.34, "highest_plasma_frequency_eV": 8.0, "resistivity_times_mean_free_path_along_best_axis_1e-16_ohm_m2": 9.88, "resistivity_times_mean_free_path_along_worst_axis_1e-16_ohm_m2": 11.5}, "ground_state": {"method": "r²SCAN", "program": "dft", "energy_above_hull_meV_per_atom": 59, "magnetic_order": "none"}, "notes_on_the_results": {"notes": ["The plasma frequency is 8.00 eV at 17° from [1−10], 7.45 at 15° from [10−1] and 7.34 at 6° from [111], with a root mean square of 7.60. On their own k-mesh, these sums have 0.24 states per eV and atom at the Fermi level.", "The resistivity times λ is 9.88 × 10⁻¹⁶ Ω m² at 10° from [1−10], 11.0 at 14° from c and 11.5 at 24° from [110], with a harmonic mean of 10.7."]}, "run_times": {"this_property": ["r²SCAN single point with band energies, 13 runs (8 atoms, 378 k-points): from 11 s (bands at 320 k-points) to 22 s (bands at 1,111 k-points) on 16 vCPUs (AMD EPYC), summing to 3.6 min.", "BoltzTraP2, band interpolation and Boltzmann transport, 3 runs (8 atoms, 5 bands): from 8 s (316 irreducible k-points) to 23 s (2,251 irreducible k-points) on 4 vCPUs (AMD EPYC), summing to 41 s.", "BoltzTraP2, band interpolation and Boltzmann transport (8 atoms, 5 bands, 6,671 irreducible k-points): 87 s on 32 vCPUs (AMD EPYC).", "Together these used 1.8 vCPU-hours."]}}